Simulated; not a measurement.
{"formula": "Sc2Mg2Zn", "space_group": "I4/mmm", "property": "relaxed structure and formation energy", "method": {"name": "r²SCAN", "program": "dft", "known_error": "On alloys and other crystals with few anions or none in our tests, it missed measured formation enthalpies by 0.05 eV per atom and volumes by 1.5% on average. Its competing phases and elements may have used any of our builds. Put on one zero, their energies agreed within 0.13 meV per atom in nine of ten, but about one magnetic run in fifty ended in another state."}, "notes": ["A learned potential took the relaxation's first steps, and DFT finished it. No distortion of lower symmetry was looked for, except any that an order of spins or orbitals brings, so the crystal may be unstable against one.", "The hull is built from a list of measured and predicted phases of these elements, in the same method. Most of those were relaxed by a learned potential and then loosely by DFT, which in a few left the potential's cell as it was.", "In our tests the cohesive energies of 22 transition metals missed by 0.4 eV per atom on average, and a compound carries its elements' errors in proportion.", "The states at the Fermi level are averaged over about 0.1 eV.", "The formation energy is relative to hcp Sc (ferromagnetic in r²SCAN, unlike the real metal; the moments lower that metal by about 40 meV per Sc atom), hcp Mg and hcp Zn.", "Our list of phases has no other structure of this formula, so none was compared."], "caution": "Some of these results are doubtful; see the notes after them.", "values": {"formation_energy_eV_per_atom": -0.176, "energy_above_hull_meV_per_atom": 9, "cohesive_energy_eV_per_atom": 2.77, "band_gap_eV": 0.0, "states_at_fermi_level_per_eV_per_atom": 0.7, "unenhanced_sommerfeld_coefficient_mJ_per_K2_per_mol_of_atoms": 1.64, "density_g_per_cm3": 3.18, "volume_Å3_per_atom": 21.28, "magnetic_order": "antiferromagnetic", "kind_of_order_is_decided_in_this_method": true, "net_moment_μB_per_formula_unit": 0.0, "dimensions_of_bonding": 3, "is_polar": false, "nearest_neighbours_Å": {"Sc–Zn": 2.87, "Mg–Mg": 3.06}, "neighbours": {"Sc": "4 Zn at 2.87 Å, 4 Mg at 3.21 Å and 5 Sc (1 at 3.24 and 4 at 3.34 Å)", "Mg": "8 Mg (4 at 3.06 and 4 at 3.34 Å) and 4 Sc at 3.21 Å", "Zn": "8 Sc at 2.87 Å [cube]"}, "shortest_distances_of_other_pairs_Å": {"Zn–Zn": 3.34, "Mg–Zn": 3.79}, "lowest_mixture_of_other_formulas": [{"formula": "ScMg3", "space_group": "P6_3/mmc", "share_of_atoms": 0.533, "formation_energy_eV_per_atom": -0.033, "structure_is_from": "the Materials Project"}, {"formula": "ScZn", "space_group": "Pm-3m", "share_of_atoms": 0.267, "formation_energy_eV_per_atom": -0.407, "structure_is_from": "the Materials Project"}, {"formula": "Sc2Zn", "space_group": "Pnma", "share_of_atoms": 0.2, "formation_energy_eV_per_atom": -0.295, "structure_is_from": "OQMD"}], "energy_above_that_mixture_meV_per_atom": 9}, "structure": {"cell": {"a": 3.342, "c": 19.051}, "sites": [["Sc", "4e", 0, 0, 0.4149], ["Mg", "4e", 0, 0, 0.1991], ["Zn", "2a", 0, 0, 0]], "relaxed_in": "r²SCAN", "before_relaxation": {"source": "a guess, made by putting other elements into another crystal's structure, and relaxing or resizing it with learned potentials", "space_group": "I4/mmm", "cell": {"a": 3.349, "c": 19.071}, "sites": [["Sc", "4e", 0, 0, 0.4129], ["Mg", "4e", 0, 0, 0.1985], ["Zn", "2a", 0, 0, 0]]}}, "notes_on_the_results": {"notes": ["The relaxed crystal is itself among the listed phases, one built by analogy with a form of Sc₂Mg₂Co.", "DFT often gives a metal weak moments that the real one lacks, so this one's may not be real."]}, "run_times": {"relaxation_and_ground_state": ["The learned potential PET-MAD, first guess at the structure, which DFT may not use (5 atoms): 14 s on 4 vCPUs (AMD EPYC).", "r²SCAN single point, 11 runs: from 6 s (5 atoms, 288 k-points, light settings) to 24 s (5 atoms, 1,125 k-points, spin-polarised) on 4 vCPUs (AMD EPYC), summing to 2.2 min.", "r²SCAN single point, 3 runs (10 atoms, spin-polarised): from 8 s (196 k-points, light settings) to 12 s (512 k-points) on 16 vCPUs (AMD EPYC), summing to 30 s.", "r²SCAN relaxation (5 atoms, 400 k-points, spin-polarised, 5 steps): 21 s on 4 vCPUs (AMD EPYC).", "r²SCAN single point with band energies (10 atoms, 512 k-points, bands at 126 k-points, spin-polarised): 16 s on 16 vCPUs (AMD EPYC).", "Together these used 24 vCPU-minutes."]}}